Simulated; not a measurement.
{"formula": "La2AlN3", "space_group": "C2/c", "property": "elastic stiffness", "method": {"name": "r²SCAN, from the stresses under strains of about 1% with the atoms relaxed, at 0 K", "program": "dft", "known_error": "In our tests of r²SCAN on semiconductors and insulators without moments, the bulk modulus was typically 6% from the measured one (167 crystals), and the shear modulus 4%, mostly too high (57)."}, "notes": ["The constants are the independent ones, in Voigt's notation, with x along a and y in the plane of a and b.", "The first three moduli are a polycrystal's, as Hill's means of Reuss's and Voigt's bounds, and they give the sound speeds and the Debye temperature. The hydrostatic bulk modulus is a single crystal's, in the limit of zero pressure. The minimum conductivity is Cahill's estimate of what vibrations alone would carry in the same solid fully disordered, at high temperature, and isn't the crystal's.", "An elastically stable crystal can still have unstable vibrations.", "The remaining notes are on the crystal's structure and ground state.", "The gap in r²SCAN is typically 20 to 30% too narrow, by our tests."], "values": {"bulk_modulus_GPa": 134, "shear_modulus_GPa": 66.1, "young_modulus_GPa": 170, "poisson_ratio": 0.29, "elastically_stable": true, "elastic_constants_GPa": {"C11": 201, "C12": 70.9, "C13": 82.1, "C22": 246, "C23": 102, "C33": 282, "C44": 71.8, "C55": 87.2, "C66": 34.8, "C15": -23.4, "C25": -9.9, "C35": -3.4, "C46": -3.0}, "density_g_per_cm3": 6.26, "hydrostatic_bulk_modulus_GPa": 131, "bulk_modulus_bounds_GPa": [131, 138], "shear_modulus_bounds_GPa": [61.9, 70.3], "universal_anisotropy_index": 0.73, "bulk_over_shear_modulus": 2.03, "young_moduli_along_x_y_z_GPa": [164, 199, 224], "linear_compressibilities_along_x_y_z_per_TPa": [3.6, 2.4, 1.65], "longitudinal_sound_speed_km_per_s": 5.96, "transverse_sound_speed_km_per_s": 3.25, "mean_sound_speed_km_per_s": 3.62, "debye_temperature_K": 434, "minimum_lattice_thermal_conductivity_W_per_m_K": 1.1}, "structure": {"cell": {"a": 5.668, "b": 10.857, "c": 11.972, "beta": 92.86}, "sites": [["La", "8f", 0.2434, 0.1053, 0.425], ["La", "8f", 0.2438, 0.206, 0.8502], ["Al", "8f", 0.2363, 0.4994, 0.3347], ["N", "4e", 0, 0.5855, 0.25], ["N", "4e", 0, 0.9995, 0.25], ["N", "8f", 0.178, 0.3285, 0.369], ["N", "8f", 0.2213, 0.0984, 0.0341]], "relaxed_in": "r²SCAN", "starting_structure": "a calculated one from the Alexandria database"}, "ground_state": {"method": "r²SCAN", "program": "dft", "energy_above_hull_meV_per_atom": 0, "magnetic_order": "none"}, "run_times": {"this_property": ["r²SCAN relaxation in a fixed cell for the elastic constants, 9 runs (24 atoms, 60 k-points): from 16 s (5 steps) to 46 s (6 steps) on 16 vCPUs (AMD EPYC), summing to 4.7 min."]}}